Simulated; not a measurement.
{"formula": "GaAlAs2", "space_group": "P-4m2", "property": "pair of antisites", "of": {"defect": "Al and Ga on each other's sites", "charge": 0}, "method": {"name": "r²SCAN supercell, relaxed in a fixed cell", "program": "dft", "known_error": "It wasn't checked against measurement; in seven tests a larger cell changed it by up to 0.34 eV, and may change it by more where the two atoms aren't neighbours or leave their sites."}, "notes": ["Two nearby atoms of unlike elements, from among Al, As and Ga, were exchanged in a supercell of 64 atoms that repeats every 11.4 Å, and all atoms were relaxed in the fixed cell.", "Only the neutral defect was calculated, though in a crystal with a gap a charged one may cost less.", "The remaining notes are on the crystal's structure and ground state.", "The gap in r²SCAN is typically 20 to 30% too narrow, by our tests."], "caution": "Some of these results are doubtful; see the notes after them.", "structure": {"cell": {"a": 4.013, "c": 5.668}, "sites": [["Ga", "1a", 0, 0, 0], ["Al", "1c", 0.5, 0.5, 0.5], ["As", "2g", 0, 0.5, 0.2507]], "relaxed_in": "r²SCAN", "starting_structure": "an ordered model of a disordered alloy, made by putting other elements into a structure from the Materials Project or the Crystallography Open Database and relaxing it with the learned potential PET-OMat"}, "values": {"energy_to_exchange_two_nearby_atoms_eV": -0.01}, "ground_state": {"method": "r²SCAN", "program": "dft", "energy_above_hull_meV_per_atom": 4, "magnetic_order": "none"}, "notes_on_the_results": {"notes": ["The cheapest pair is Al–Ga (4.01 Å), whose exchange takes −0.01 eV. Since that is below zero, the crystal is lower with some atoms exchanged than in this order.", "The mean distance to the atoms that were nearest to each site goes from 2.45 to 2.45 Å with Ga on Al's site (4 As) and from 2.46 to 2.46 Å with Al on Ga's site (4 As).", "The crystal's gap in r²SCAN is 1.47 eV, and the swap leaves no level deep in it, and no free electrons or holes.", "A learned potential (PET-OMat) gave DFT its first guess, and found no other low minimum by pushing the atoms around this pair, leaving aside any in which it goes back. Further pairs were relaxed only with that potential, which puts As–Ga (2.46 Å) and Al–As (2.45 Å) higher, though it can misrank them."]}, "run_times": {"this_property": ["The learned potential PET-OMat, relaxations of a supercell with an antisite pair (64 atoms, 3 defect positions): 27 s on 16 vCPUs (AMD EPYC).", "r²SCAN relaxation in a fixed cell, 2 runs (64 atoms, 9 k-points, 3 steps): 43 to 47 s each on 16 vCPUs (AMD EPYC).", "r²SCAN single point, 3 runs (64 atoms): from 59 s (16 k-points) to 69 s (9 k-points, spin-polarised) on 16 vCPUs (AMD EPYC), summing to 3.1 min.", "r²SCAN single point, 2 runs (4 atoms): 5 s (144 k-points) and 8 s (256 k-points) on 4 vCPUs.", "Together these used 82 vCPU-minutes.", "Its runs, timed or not, include those on the perfect crystal."]}}